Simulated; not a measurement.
{"formula": "Ba4AcIr3O12", "space_group": "C2/m", "property": "Mössbauer parameters", "of": {"nucleus": "193Ir"}, "method": {"name": "r²SCAN", "program": "dft", "known_error": "These runs use the DFT code's usual PAW data, as the ground state did."}, "notes": ["The hyperfine field rests on the calculated magnetic order, leaves out its orbital and dipolar parts, which can be as large, and isn't given as a value. It has hardly been tested at this nucleus, and may be several times off.", "Spin–orbit coupling is left out, which can move the gradients at and beside Ir. In our tests it moved some heavy elements' by next to nothing, and Bi's in Bi₂Se₃ by over half.", "The gradients are those of the magnetic state, whose order, uneven filling of the orbitals or slight distortion can give a site a gradient or an asymmetry that the structure's symmetry forbids.", "The gradient at Ir depends on how its open d shell is filled, which spin–orbit coupling, left out here, can change. In our tests on four salts of Fe with nearly degenerate d orbitals, the splittings were mostly 1.6 to 3 times too large.", "The remaining notes are on the crystal's structure and ground state.", "The magnetic orders were compared without spin–orbit coupling, which is strong on Ir, and can change which is lowest.", "r²SCAN can choose the wrong magnetic order, or give one to a crystal that really has none."], "caution": "The crystal's structure or ground state is in some doubt; see the notes after the results.", "values": {"sites": {"Ir1": {"isomer_shift_mm_per_s": -0.92, "quadrupole_splitting_mm_per_s": 4.54, "Vzz_1e21_V_per_m2": 29.3, "asymmetry": 0.12, "Vzz_axis": "at 52° to its shortest bond (to O)", "contact_hyperfine_field_T": null}, "Ir2": {"isomer_shift_mm_per_s": -0.34, "quadrupole_splitting_mm_per_s": -3.54, "Vzz_1e21_V_per_m2": -21.8, "asymmetry": 0.56, "Vzz_axis": "at 64° to its shortest bond (to O)", "contact_hyperfine_field_T": null}}, "mean_isomer_shift_mm_per_s": -0.53}, "structure": {"cell": {"a": 10.222, "b": 6.006, "c": 10.959, "beta": 110.7}, "sites": [["Ba", "4i", 0.1304, 0, 0.3917], ["Ba", "4i", 0.2667, 0, 0.823], ["Ac", "2a", 0, 0, 0], ["Ir", "2d", 0, 0.5, 0.5], ["Ir", "4i", 0.4346, 0, 0.2541], ["O", "4i", 0.2519, 0, 0.1236], ["O", "4i", 0.3728, 0, 0.6051], ["O", "8j", 0.0064, 0.2636, 0.8371], ["O", "8j", 0.1121, 0.264, 0.6282]], "relaxed_in": "r²SCAN", "starting_structure": "a guess, made by putting other elements into another crystal's structure, and relaxing or resizing it with learned potentials"}, "ground_state": {"method": "r²SCAN", "program": "dft", "energy_above_hull_meV_per_atom": 1, "magnetic_order": "antiferromagnetic"}, "notes_on_the_results": {"notes": ["The parameters are for atoms at rest. Velocities are for the γ ray of 73 keV. The splitting has the sign of eQVzz, for the ground level's tabulated quadrupole moment Q of +751 mb (Stone, IAEA, INDC(NDS)-0833, 2021). A site's number counts its element's sites in the structure's order.", "At Ir1 the calculation gives a contact hyperfine field of zero.", "At Ir2 the calculation gives a contact hyperfine field of size 34.9 T.", "By Löwdin's projections in the DFT code, Ir1's d orbitals hold 7.10 electrons, and dxy + dx²−y² − (dxz + dyz)/2 − dz² is +0.45, with z along the axis of Vzz; Ir2's d orbitals hold 6.91 electrons, and dxy + dx²−y² − (dxz + dyz)/2 − dz² is −0.32, with z along the axis of Vzz. These counts move charge from anions to cations, so they compare only between sites with like neighbours, and to about 0.03 electron. A positive imbalance makes Vzz more positive, but uneven p orbitals, which aren't counted, often outweigh it.", "The isomer shift is against Ir metal, from the density at the nucleus by a straight line that is fitted to the measured shifts of 7 sites. So few sites make the known error itself unsure, and five of them are complex ions, which we calculated in salts of our own choice.", "The remaining notes are on the crystal's structure and ground state.", "Without a U, the gap in r²SCAN of a compound with moments on an open d shell can be several times too narrow.", "We don't give the band gap with spin–orbit coupling, which is in doubt."]}, "run_times": {"this_property": ["r²SCAN single point with electric field gradients (20 atoms, 288 k-points, spin-polarised): 2.3 min on 16 vCPUs (Intel Xeon).", "r²SCAN single point (20 atoms, 288 k-points, spin-polarised): 3.6 min on 16 vCPUs (Intel Xeon).", "Together these used 95 vCPU-minutes."]}}